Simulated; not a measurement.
{"property": "binding of a point defect to a dislocation", "host": "InP", "host_structure": "zinc-blende", "dislocation": "30° Shockley partial", "burgers_vector": "1/6⟨112⟩, 2.41 Å long", "line": "⟨110⟩", "glide_plane": "{111}", "core": "In core", "form": "glide set, with its core atoms paired along the line", "defect": "As in place of P", "series": ["Substitutes for P, and its vacancy, at the 30° Shockley partial (In core) in InP, by defect", "As in place of P at the dislocations of InP, by dislocation"], "definition": "The defect's energy in the perfect crystal less that at its best place found at the core, each over the same cell without it, so that a positive value means attraction. The defect is defined by the atoms added and removed, and may take any shape. The main value has the Fermi level 65% of the way up each method's own gap, which is about as near to the middle as the clean cores stay neutral in HSE06, and on each side the charge that HSE06 makes stable there, among those found. The cores' own bands keep their filling.", "cell": "A periodic cell of 576 atoms, 16.7 Å long along the line, has two straight dislocations of opposite sign, joined by a ribbon of intrinsic stacking fault. Each lies 20 Å from the nearest other, and the cell was strained to cancel its mean stress, except along the line. The two cores are chemically unlike, and can carry opposite charges, which shifts each one's electrostatic potential. One dislocation takes the defect.", "method": "Plane-wave PAW DFT in our DFT code, at 0 K, with no vibrations or spin–orbit coupling. Every run has a cutoff of 330 eV (the middle of its fade, and below the program's default for many elements) and Gaussian smearing of 0.01 eV. r²SCAN relaxed the structures, at its own lattice. The values in HSE06 and a dielectric-dependent r²SCAN hybrid (10.3% exact exchange, which is 1/ε∞ in r²SCAN) are single points on those. Each supercell's energy follows our DFT code's search for lower electronic states, magnetic ones included. The reference is a perfect supercell of 576 atoms with the same length along the line. Forces are under 0.02 eV/Å, at the k-point (¼, ¼, ¼). Charged cells have Kumagai and Oba's correction, with r²SCAN's static permittivity (a mean of 12.7), and the two cells are aligned by the potential at the atoms farthest from the cores. A charge counts only where our own test finds its carriers bound to the defect, and not spread through the cell or along a core. A carrier that only a hybrid's own relaxation would trap is missed.", "search": "At the core the learned potential PET-MAD made 68 relaxations, from unlike sites and from random leaps. At each charge of the main search another learned potential relaxed 48 starts. DFT relaxed 20 structures: the lowest of those and some sites picked for their strain or bonding, and at other charges its own lowest and some with a bond opened. The perfect crystal was searched likewise, with 3 in DFT.", "known_errors": "This kind of calculation missed its small check against measurements. In Si, r²SCAN binds neutral O 44% and neutral B 90% more strongly than measured, and neutral Au 53% more weakly, though measurements average over sites. A weaker check of sites, mostly against images of nitride alloys, passed with 9 of 10: in eight cases in GaN, AlN and diamond (four from one experiment) r²SCAN puts the solute on the observed side of the core, as its size alone would, and in GaN it picks the dislocation that gathers more Al, but not the one that gathers more Mg. Binding energies in other hosts, and the charge levels, are unchecked. In 15 repeats, a cell with 1.8 times the atoms changed r²SCAN's binding by 0.025 eV (3%) on average, and by up to 0.08 eV (20%) for a charged dopant in GaAs. In 5, a longer line changed it by 0.016 eV (1%) on average. In 29 random cases, two searches from different seeds, one twice as wide and neither with exchanges of atoms, gave main values within 0.05 eV in 25. For a vacancy and an interstitial in SiC they differed by 0.6 and 0.7 eV (19 and 66%). In 6 cases the energy at some charge differed by over 0.1 eV, so the other charges and the levels are less sure. On 67 bindings in 14 semiconductors, r²SCAN in VASP differed by 0.024 eV (2%) on average, and at most by 0.18 eV (43%), for Cu in InP. That leaves out five in which VASP ended in another spin state, and those in which it gave no value. In 58 tests of r²SCAN, PBEsol and RPBE on small cells, these settings gave forces within 0.5% of those at 600 eV with the default cores.", "charge": {"at_the_core": 0, "in_the_perfect_crystal": 0}, "binding_energy_eV": {"r²SCAN": 0.1, "HSE06": 0.11, "dielectric-dependent r²SCAN hybrid": 0.1}, "agreement": "All find attraction. They span 0.01 eV, or 10% of their mean size.", "by_charge": {"+3": {"r²SCAN at the core": "4 In at 2.60–2.69 Å, 1.0 μB, but not stable while the clean core is neutral, so the core itself may hold these carriers", "r²SCAN in the perfect crystal": "not calculated"}, "+2": {"r²SCAN at the core": "4 In at 2.61–2.70 Å, 0.0 μB, but not stable while the clean core is neutral, so the core itself may hold these carriers", "r²SCAN in the perfect crystal": "leaves holes in a band"}, "+1": {"r²SCAN at the core": "4 In at 2.61–2.71 Å, 1.0 μB, but not stable while the clean core is neutral, so the core itself may hold these carriers", "r²SCAN in the perfect crystal": "not calculated"}, "0": {"r²SCAN at the core": "4 In at 2.61–2.71 Å, 0.0 μB", "r²SCAN in the perfect crystal": "4 In at 2.62 Å, 0.0 μB", "binding_eV": {"r²SCAN": 0.1, "HSE06": 0.11}}, "−2": {"r²SCAN at the core": "leaves electrons in a band", "r²SCAN in the perfect crystal": "leaves electrons in a band"}}, "charge_levels": {"about": "Transitions between the charges that count, in eV above the perfect crystal's valence edge, so with no shallow, hydrogen-like ones. HSE06 has only the charges that r²SCAN makes stable in or near its gap, at the core or in the crystal. The core's are given only within the window in which the clean core stays neutral, as judged by the clean array's bands and by opening a bond to trap two carriers.", "r²SCAN": {"crystal's_gap": 1.03, "in_the_perfect_crystal": "none found", "window": [0.56, 1.01], "at_the_core": "none found", "binding_eV_with_the_Fermi_level_at_the_window's_ends": [0.13, 0.1]}, "HSE06": {"crystal's_gap": 1.36, "in_the_perfect_crystal": "none found", "window": [0.83, 1.33], "at_the_core": "none found", "binding_eV_with_the_Fermi_level_at_the_window's_ends": [0.13, 0.11]}}, "by_place": {"about": "r²SCAN's binding at each unlike place that it relaxed, with the charge 0 there and in the perfect crystal.", "columns": ["x from the core's middle (Å)", "y", "the clean site's volume (% over the crystal's)", "nearest atoms", "binding (eV)"], "rows": [[-0.5, -3.6, 3.9, "4 In at 2.61–2.71 Å", 0.1], [-0.5, -3.6, 4.8, "4 In at 2.61–2.71 Å", 0.09], [2.1, -0.2, 7.3, "4 In at 2.62–2.66 Å", 0.05], [9.2, -10.6, 0.0, "4 In at 2.62 Å", 0.0, "between the dislocations"], [2.4, -0.3, 0.0, "4 In at 2.60–2.63 Å", -0.02], [-1.1, 6.7, -2.0, "4 In at 2.59–2.61 Å", -0.05], [-0.5, -3.6, 3.9, "4 In at 2.61–2.71 Å", -1.08]]}, "structures_in_r²SCAN": {"about": "Of the main states. Atoms are given in Å from the guest, with z along the line, and at the core y normal to {111}. The crystal's nearest neighbours are 2.56 Å apart. A Löwdin charge depends on its basis, and suits only a comparison of the two places.", "clean_core": {"period_ang": 8.35, "in_8.35_ang_of_line": {"rings_of_3_4_5_or_7_atoms": {"5": 3}, "atoms_without_their_four_usual_neighbours": {"In bonded to 1 In and 3 P": 2}}, "shortest_and_longest_bonds_ang": {"In–P": [2.51, 2.65], "In–In": [2.8, 2.8]}, "least_and_greatest_bond_angle_deg": [89, 128]}, "at_the_core": {"ang_from_the_core's_middle": 3.6, "side": "away from the extra half-plane (stretched)", "clean_site's_Voronoi_volume_percent_over_the_crystal's": 3.9, "clean_site's_neighbours": {"In": 4}, "electron's_potential_energy_at_the_clean_site_over_the_far_atoms'_eV": -0.04, "nearest_atoms": "4 In at 2.61–2.71 Å", "ang_off_its_site": 0.02, "host_atoms_that_moved_over_0.3_bonds": 0, "Lowdin_charge_e": -0.27, "moment_added_to_the_cell_muB": 0.0, "atoms": ["As 0.00 0.00 0.00", "In -1.34 0.83 2.08", "In -0.05 -2.65 0.14", "In 2.53 0.77 0.51", "In -1.39 0.79 -2.19", "P 3.68 -0.12 -1.61", "P -1.54 3.35 1.67", "P -0.02 -0.02 -4.17", "P 1.17 -3.51 -1.93", "P -0.02 -0.02 4.21", "P -3.75 -0.10 2.01", "P -2.48 -3.52 0.04", "P 1.17 -3.51 2.26", "P -3.79 -0.12 -2.18", "P 2.86 3.27 0.97", "In 0.59 4.36 0.61", "In 2.42 0.79 -3.67", "P 3.67 -0.13 2.62", "P -1.75 3.29 -2.56"]}, "in_the_perfect_crystal": {"nearest_atoms": "4 In at 2.62 Å", "ang_off_its_site": 0.0, "host_atoms_that_moved_over_0.3_bonds": 0, "Lowdin_charge_e": -0.26, "moment_added_to_the_cell_muB": 0.0, "relaxation_volume_from_the_cell's_pressure_ang3": 5.1, "atoms": ["As 0.00 0.00 0.00", "In -1.24 0.87 -2.14", "In -1.24 0.87 2.14", "In 0.00 -2.62 0.00", "In 2.47 0.88 0.00", "P 0.00 0.00 4.19", "P 0.00 0.00 -4.19", "P 3.63 0.00 2.10", "P 1.21 -3.43 2.10", "P 3.63 0.00 -2.10", "P 1.21 -3.43 -2.10", "P 2.42 3.43 0.00", "P -1.21 3.43 2.10", "P -2.43 -3.42 0.00", "P -1.21 3.43 -2.10", "P -3.64 0.00 2.10", "P -3.64 0.00 -2.10"]}}, "run_times": ["r²SCAN relaxation of the host alone in the dipole's cell, with a search for lower electronic states, in our DFT code (576 atoms): 53 s on one H100.", "a search of a defect's sites and shapes, with the learned potential PET-MAD, 2 runs (576 atoms): 149 to 172 s each on 16 vCPUs (AMD EPYC).", "r²SCAN relaxation of the defect in the dipole's cell, with a search for lower electronic states, in our DFT code, 20 runs (576 atoms): 54 to 233 s each on one H100.", "relaxations with a learned potential, and not DFT, 8 runs (576 atoms): 4 to 9 s each on one shared H100.", "r²SCAN relaxation of the host after the guest has left, in the dipole's cell, with a search for lower electronic states, in our DFT code, 2 runs (576 atoms): 85 to 86 s each on one H100.", "HSE06 single point of the defect in the dipole's cell, with a search for lower electronic states, in our DFT code, 3 runs (576 atoms): 140 to 146 s each on one H100.", "HSE06 single point of the host alone in the dipole's cell, with a search for lower electronic states, in our DFT code (576 atoms): 116 s on one H100.", "r²SCAN relaxation of carriers that the clean core traps, in the dipole's cell, with a search for lower electronic states, in our DFT code, 2 runs (576 atoms): 49 to 128 s each on one H200.", "HSE06 single point of carriers that the clean core traps, in the dipole's cell, with a search for lower electronic states, in our DFT code (576 atoms): 108 s on one H200.", "dielectric-dependent r²SCAN hybrid single point of the defect in the dipole's cell, with a search for lower electronic states, in our DFT code (576 atoms): 180 s on one H100.", "dielectric-dependent r²SCAN hybrid single point of the host alone in the dipole's cell, with a search for lower electronic states, in our DFT code (576 atoms): 146 s on one H200.", "r²SCAN relaxation of the host alone in the perfect supercell, with a search for lower electronic states, in our DFT code (576 atoms): 46 s on one H100.", "r²SCAN relaxation of the defect in the perfect supercell, with a search for lower electronic states, in our DFT code, 3 runs (576 atoms): 51 to 70 s each on one H200.", "HSE06 single point of the defect in the perfect supercell, with a search for lower electronic states, in our DFT code (576 atoms): 125 s on one H200.", "HSE06 single point of the host alone in the perfect supercell, with a search for lower electronic states, in our DFT code (576 atoms): 111 s on one H200.", "dielectric-dependent r²SCAN hybrid single point of the defect in the perfect supercell, with a search for lower electronic states, in our DFT code (576 atoms): 171 s on one H200.", "dielectric-dependent r²SCAN hybrid single point of the host alone in the perfect supercell, with a search for lower electronic states, in our DFT code (576 atoms): 148 s on one H200."]}